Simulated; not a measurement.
{"formula": "ZnBeTe2", "space_group": "P3m1", "property": "refractive index and optical absorption", "method": {"name": "r²SCAN+rVV10 by independent particles, moved to HSE06's gap, without excitons, local fields, phonons or spin–orbit coupling", "program": "dft", "known_error": "In our tests on 54 crystals with direct gaps over 1.2 eV, it missed the refractive index measured below the gap by 3% on average, while Abbe numbers were about a quarter too high, and absorption near the edge was often only half the measured."}, "notes": ["If p, d or f levels of Te form a band edge, spin–orbit coupling mixes them, which can shrink the spread between polarisations.", "The onsets share the error of HSE06's gap. In our tests on 150 semiconductors to which it gave 1 to 4 eV, HSE06 missed the measured gap by 0.3 eV on average, and was up to about 1 eV too narrow in ionic ones.", "The remaining notes are on the crystal's structure and ground state.", "The gap in r²SCAN+rVV10 is typically 20 to 30% too narrow, by our tests.", "With spin–orbit coupling a gap in r²SCAN+rVV10 is usually too narrow, so it needn't be nearer the real one than the gap without."], "caution": "Some of these results are doubtful; see the notes after them.", "structure": {"cell": {"a": 4.13, "c": 6.838}, "sites": [["Zn", "1a", 0, 0, 0], ["Be", "1b", "1/3", "2/3", 0.495], ["Te", "1a", 0, 0, 0.3829], ["Te", "1b", "1/3", "2/3", 0.8527]], "relaxed_in": "r²SCAN+rVV10", "starting_structure": "a calculated one from the Alexandria database"}, "values": {"refractive_index_at_long_wavelengths": 2.66, "electronic_permittivity": 7.05, "refractive_index_at_589_nm": 2.84, "refractive_index_at_589_nm_by_polarisation": {"across c": 2.81, "along c": 2.89}, "birefringence_at_long_wavelengths": 0.062, "birefringence_at_589_nm": 0.078, "abbe_number": null, "onset_of_direct_absorption_at_1_per_μm_eV": 3.0, "onset_above_band_gap_eV": 0.45, "onset_of_direct_absorption_at_10_per_μm_eV": 3.88, "direct_absorption_at_589_nm_per_μm": 0, "efficiency_of_an_ideal_solar_cell_0.5_μm_thick_by_direct_absorption_percent": 4.4}, "ground_state": {"method": "r²SCAN+rVV10", "program": "dft", "energy_above_hull_meV_per_atom": 34, "magnetic_order": "none"}, "notes_on_the_results": {"notes": ["Every transition is moved up by 0.45 eV, which makes the least direct gap 2.79 eV, as in HSE06. The band gap in HSE06 is 2.54 eV, and without phonons nothing is absorbed between the two.", "The transition across r²SCAN+rVV10's least direct gap, at Γ, is allowed: its Kane energy 2|p|²/m is 3.59 eV, as a mean over polarisations (5.4 across c and 0.00 along c). That is summed over the 2 transitions within about 0.03 eV of the lowest.", "Some polarisation reaches 1 per μm at 2.87 eV, and at 3.22 eV all of them do, a spread of 0.35 eV. By axis, it is first reached at 2.87 eV across c and 3.22 eV along c.", "Up to 10 eV, the mean ε₂, smoothed by 0.1 eV, has a peak of 20 at 5.1 eV.", "The mean index rises by 0.1548 from 656 to 486 nm, for an Abbe number of 11.9, which doesn't count, since with phonons the crystal would absorb some of that light across its indirect gap.", "Sunlight (AM1.5G) offers 5.7 mA/cm² above the band gap of 2.54 eV, of which a film 500 nm thick on a mirror, with no reflection at its front, absorbs 2.1 by direct transitions. With only the radiative loss of a perfect absorber with that gap, a film's efficiency would be 4.4%.", "Spin–orbit coupling, which is left out, narrows the least direct gap by 0.32 eV, and may move the onsets by as much. A solar cell's efficiency could be far from this one."]}, "run_times": {"this_property": ["HSE06 single point with band energies (4 atoms, 144 k-points, bands at 1 k-point): 9 s on 16 vCPUs (AMD EPYC).", "r²SCAN+rVV10 single point with independent-particle optics (4 atoms, 196 k-points, 43 bands, k·p interpolation between the k-points): 16 s on 4 vCPUs (AMD EPYC).", "r²SCAN+rVV10 single point with independent-particle optics (4 atoms, 196 k-points, 1 k-point for the optics, 8 empty bands): 11 s on 4 vCPUs (AMD EPYC).", "Together these used 4.2 vCPU-minutes."]}}